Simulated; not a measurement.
{"title": "Condensation, on hydroxylated monoclinic HfO₂(-111), with 2.3 terminal OH and 2.3 bridging OH per nm²: first MgCp₂ binds at O–H and loses Cp as CpH; then H₂O replaces the grafted group's Cp with OH, releasing CpH; and in this step the grafted group loses OH as H₂O to another O–H", "sort": "condensation", "process": "Steps of this sort occur in a film's cross-linking during atomic layer deposition. These molecules and this surface are one of many combinations that were calculated for comparison, and need not be a working process.", "equation": "O–H* + O–Mg(OH)* → (O)₂Mg* + H₂O", "notation": "A star marks what is bound to the surface. The atoms before a grafted atom count the surface's hydrogens that its ligands have taken, and it may be bonded to more. Cp is cyclopentadienyl.", "surface": "hydroxylated monoclinic HfO₂(-111), with 2.3 terminal OH and 2.3 bridging OH per nm², carrying the product of O–H* + MgCp₂ → O–Mg(C₅H₅)* + CpH, and then of O–Mg(C₅H₅)* + H₂O → O–Mg(OH)* + CpH. Its Mg atom is bonded to two O and one OH of the face's own", "molecules": ["MgCp₂, bis(cyclopentadienyl)magnesium", "H₂O, water"], "series": [{"series": "on several surfaces: first MgCp₂ binds at X–H and loses Cp as CpH; then H₂O replaces the grafted group's Cp with OH, releasing CpH; and in this step the grafted group loses OH as H₂O to another X–H", "what_changes": "the surface", "here": "hydroxylated monoclinic HfO₂(-111), with 2.3 terminal OH and 2.3 bridging OH per nm²"}], "method": {"slab": "The slab was cut from the bulk crystal, with 3 trilayers, of which the lowest is held. Water was split on it, at places that were sought with the learned potential PET-MAD and ranked in r²SCAN+rVV10. Its back has the same ending, which is held too. The cell has r²SCAN+rVV10's own lattice constants. A terminal OH can lean over to bridge two Hf at almost no change of energy, so an adsorbate can move it. On the like face of ZrO₂ every OH is bridging. For this record DFT relaxed all but the 45 held atoms of the slab's 128 (Hf₃₆MgH₁₂O₇₉), in a periodic cell of 11.87 by 12.09 Å at 114° (1.31 nm²) that is 27.5 Å high. Any DFT that went into making the slab beforehand, as for its lattice constants, was done in our DFT code, another plane-wave PAW code.", "dft": "Plane-wave PAW DFT in VASP 6.6.1, with a cutoff of 500 eV, the Γ point alone, Gaussian smearing of 0.01 eV and a dipole correction. Each gas is one molecule in a box, at the same cutoff. The PAW datasets are VASP's H_GW, Hf_sv_GW, Mg and O_GW_new, whose projectors are applied in real space on slabs. Structures were converged on r²SCAN+rVV10's own forces, to 0.03 eV/Å unless a doubt says otherwise, by our optimiser, in which a learned potential only chooses the next point. Each energy is then a single point from a fresh start, with its total moment held at a whole number. Where a closed shell on a slab had orbitals that polarise easily, or a narrow gap, a start with opposed moments was tried too, and a triplet if that won, if the gap was narrow or, in r²SCAN+rVV10, if one atom had filled and empty levels close together. A molecule with a small gap was tried at other total moments. Other methods began from r²SCAN+rVV10's moments, and on a slab kept an open shell's total. The lowest state is given, and that search can miss a lower one. The values in HSE06-D3(BJ), rev-vdW-DF2 and RPBE are such single points on r²SCAN+rVV10's structures, and not those methods' own minima or saddles. RPBE has no dispersion term, so can put a state that dispersion binds, as it does a large adsorbed molecule, far too high. Short launches in RPBE start each run, seed its spins, and print the charges of r²SCAN+rVV10's orbitals, which they then hold still. Their energies and forces, of which VASP can warn, aren't used.", "search": "Paths were searched with the potential PET-MAD (PET-MAD-S 1.6, learned from r²SCAN without spin), with D3(BJ) added. From 3 choices of reacting atoms it relaxed 199 poses with the bonds half made, tried to climb from 11 of them to saddles, and drove the bonds from 20 other starts, and found 20 paths, repeats included. The choices were of these sorts: at an OH bonded to one Hf and one Mg, with that group's own hydrogen; with the proton of an OH bonded to one Hf, the Mg keeping the bonds that it has; with the proton of an OH bonded to two Hf, the Mg keeping the bonds that it has. A second learned potential made 130 further searches for saddles. 5 of the lowest paths were then tried in DFT. The record gives one that runs downhill from the gas if there is one, and otherwise the lowest, preferring those without side reactions. Each saddle has a negative curvature in DFT, and was followed down on both sides. A lower path, or another reaction altogether, may exist.", "zero_point_terms": "They are harmonic, from the vibrations of 9 atoms at and around the reacting bonds, with all the others held. Each is for r²SCAN+rVV10's own states, and needn't suit a method whose value is between others. DFT's are from central differences of 0.03 Å, which soften the turning of an X–H, so that a free H₂'s or HF's reads up to about 200i cm⁻¹. "}, "known_errors": ["This sort of step hasn't been checked against measurements. Where 17 of our saddles' energies from the gas were set against experiments, mostly for small molecules on silicon and metals, r²SCAN+rVV10 was off by 0.38 eV on average (70% of their mean size), and too low in 16. On the same structures the error was 0.30 eV (55%) in rev-vdW-DF2, 0.28 eV (51%) in RPBE. These checks, and any counts of repeated searches, are from calculations in our DFT code, another code. On our DFT code's structures for 81 cases, VASP's barriers and energies differed from that code's by a mean 0.016 eV in r²SCAN+rVV10 (1.4% of their mean size), by 0.009 eV or less in HSE06-D3(BJ) and RPBE (under 1%), and by 0.031 eV in rev-vdW-DF2 (3%). In the 38 quickest of 64 cases that were repeated whole, r²SCAN+rVV10's values differed by a median 0.013 eV (1%). But three of those searches ended with another path or site, and had values up to fourfold, or 1.5 eV, apart.", "In 97 random steps of this kind, searched with one potential, a second search with twice the tries found a path more than 0.1 eV lower, or one with no barrier, in 16, where barriers averaged 0.9 eV. Three slower ones hadn't ended, and neither search can find a mechanism that wasn't among its routes.", "In our DFT code, a finer k-mesh moved barriers and reaction energies by under 0.01 eV on average (under 1%), and by 0.17 eV at most.", "Energies are electronic ones, extrapolated to no smearing, with no zero-point, thermal or entropy terms and no spin–orbit coupling. They hold for this slab and coverage, and the slab's size wasn't varied for this case."], "reacting_bonds": {"site_and_mechanism": "at an OH bonded to one Hf and one Mg, with that group's own hydrogen", "bonds_to_form": ["H127–O126"], "bonds_to_break": ["O121–H127"], "bonds_free_to_break_or_stay": ["Hf107–O126", "Mg125–O126"]}, "outcome": "One saddle was found on the path. The path's largest rise is from the surface before the step to the products apart.", "values": [{"quantity": "barrier", "definition": "The energy of the saddle less that of the surface before the step. The path itself starts 0.38 eV above the latter, and no barrier between those two was calculated.", "eV": {"r²SCAN+rVV10": 1.46, "HSE06-D3(BJ)": 1.44, "rev-vdW-DF2": 1.29, "RPBE": 1.04}, "agreement": "The slab's 3 methods with dispersion span 0.17 eV, or 12% of r²SCAN+rVV10's value.", "zero_point_term_to_add_eV": {"r²SCAN+rVV10": -0.13}}, {"quantity": "reverse barrier", "definition": "The energy of the saddle less that of the path's end.", "eV": {"r²SCAN+rVV10": 0.03, "HSE06-D3(BJ)": 0.04, "rev-vdW-DF2": 0.03, "RPBE": 0.05}, "agreement": "The slab's 3 methods with dispersion span 0.01 eV.", "zero_point_term_to_add_eV": {"r²SCAN+rVV10": -0.1}}, {"quantity": "largest rise", "definition": "Each method's own largest rise from one state to a later one, between the reactants and the products, among the states that it calculated. In r²SCAN+rVV10 it's from the surface before the step to the products apart.", "eV": {"r²SCAN+rVV10": 2.76, "HSE06-D3(BJ)": 2.67, "rev-vdW-DF2": 2.48, "RPBE": 1.91}, "agreement": "The slab's 3 methods with dispersion span 0.28 eV, or 10% of r²SCAN+rVV10's value.", "zero_point_term_to_add_eV": {"r²SCAN+rVV10": -0.11}}, {"quantity": "reaction energy", "definition": "The energy of the products apart less that of the surface before the step. It's negative where the step releases energy. The surface after was relaxed from this path's end, and may not be in its lowest form.", "eV": {"r²SCAN+rVV10": 2.76, "HSE06-D3(BJ)": 2.67, "rev-vdW-DF2": 2.48, "RPBE": 1.91}, "agreement": "The slab's 3 methods with dispersion agree on the sign, and span 0.28 eV, or 10% of r²SCAN+rVV10's value. RPBE, without dispersion, has the same sign as r²SCAN+rVV10.", "zero_point_term_to_add_eV": {"r²SCAN+rVV10": -0.11}}, {"quantity": "reaction energy before anything leaves", "definition": "The energy of the path's end less that of the surface before the step.", "eV": {"r²SCAN+rVV10": 1.43, "HSE06-D3(BJ)": 1.4, "rev-vdW-DF2": 1.27, "RPBE": 0.99}, "agreement": "The slab's 3 methods with dispersion agree on the sign, and span 0.16 eV, or 11% of r²SCAN+rVV10's value. RPBE, without dispersion, has the same sign as r²SCAN+rVV10.", "zero_point_term_to_add_eV": {"r²SCAN+rVV10": -0.03}}, {"quantity": "desorption energy of what leaves", "definition": "The energy of the products apart less that of the path's end. It includes the surface's relaxation afterwards, and no barrier to it was searched for.", "eV": {"r²SCAN+rVV10": 1.32, "HSE06-D3(BJ)": 1.27, "rev-vdW-DF2": 1.21, "RPBE": 0.92}, "agreement": "The slab's 3 methods with dispersion agree on the sign, and span 0.11 eV, or 8% of r²SCAN+rVV10's value. RPBE, without dispersion, has the same sign as r²SCAN+rVV10.", "zero_point_term_to_add_eV": {"r²SCAN+rVV10": -0.07}}], "rate_constants": {"about": "log₁₀ of rates in s⁻¹ over one saddle at one site, by harmonic transition-state theory. Each takes its method's energies, and r²SCAN+rVV10's quantum vibrations of the atoms that the zero-point terms cover, with those under 50 cm⁻¹ raised to that. The spread is that of the methods with dispersion. It isn't the whole error, since tunnelling, other paths, anharmonic motion and the other atoms' entropy are left out. None is given where a barrier is too low for the theory, or from a molecule that the method binds by under 3kT. They haven't been checked against measurements, and aren't rates of growth or etching.", "tables": [{"of": "From the surface before the step over the saddle. The products lie above this saddle, so the whole step can be far slower.", "rates": [{"celsius": 100, "log10_per_second": {"r²SCAN+rVV10": -4.8, "HSE06-D3(BJ)": -4.4, "rev-vdW-DF2": -2.5, "RPBE": 1.0}, "spread_in_decades": 2.3}, {"celsius": 200, "log10_per_second": {"r²SCAN+rVV10": -0.9, "HSE06-D3(BJ)": -0.6, "rev-vdW-DF2": 0.9, "RPBE": 3.6}, "spread_in_decades": 1.8}, {"celsius": 300, "log10_per_second": {"r²SCAN+rVV10": 1.7, "HSE06-D3(BJ)": 1.9, "rev-vdW-DF2": 3.1, "RPBE": 5.4}, "spread_in_decades": 1.4}, {"celsius": 400, "log10_per_second": {"r²SCAN+rVV10": 3.4, "HSE06-D3(BJ)": 3.6, "rev-vdW-DF2": 4.7, "RPBE": 6.6}, "spread_in_decades": 1.3}]}]}, "notes": ["A separate search over sites and conformers found no product of this equation alone that lies more than 0.05 eV below this path's.", "HSE06-D3(BJ)'s exact exchange is on VASP's coarser grid (PRECFOCK = Fast). "], "states": {"about": "All of these are r²SCAN+rVV10's, unless a key names another method. An atom's number is its place in the cell, and a bonded neighbour is any atom within about 1.3 times the sum of the covalent radii, which at a saddle can be a mere contact. Energies count from the surface before the step, with any arriving gas far away. An imaginary wavenumber is from DFT's curvature along a direction that the optimiser's model gave, so its size is roughly a lower limit. Stiff vibrations are the harmonic ones above 1300 cm⁻¹, of the atoms around the reacting bonds alone. A slab's gap and edges are those of the whole thin slab at its k-points, surface states and underside included, so they aren't the material's own. Where a molecule has no bound empty level, its LUMO is a state of its box. The dipole is the whole cell's, and is positive where its positive end is on top. Bader's charges are from VASP's smooth valence density, in basins that critic2 found, and in tests lay up to 0.23 e from those of our DFT code (about 6% of Si's, and 10% of H's). ", "in_order": [{"state": "the surface before the step", "is": "a minimum", "energy_eV": 0.0, "lengths_Å": {"H127–O126": 4.51, "O121–H127": 0.96, "Hf107–O126": 2.19, "Mg125–O126": 1.93}, "stiff_vibrations_per_cm": [3790, 3804], "bonded_neighbours_Å": {"Hf107": "O83 2.06, O109 2.10, O116 2.15, O85 2.16, O126 2.19, O96 2.21, O114 2.29", "O121": "H127 0.96, Mg125 1.90, Hf98 2.18", "Mg125": "O121 1.90, O116 1.91, O126 1.93, O96 2.14", "O126": "H128 0.96, Mg125 1.93, Hf107 2.19", "H127": "O121 0.96"}, "bader_charges_e": {"Hf107": 2.66, "O121": -1.4, "Mg125": 1.68, "O126": -1.38, "H127": 0.65}, "gap_eV": {"r²SCAN+rVV10": 4.82, "HSE06-D3(BJ)": 5.83}, "band_edges_from_the_vacuum_eV": {"r²SCAN+rVV10": {"highest_filled": -6.55, "lowest_empty": -1.73}, "HSE06-D3(BJ)": {"highest_filled": -7.28, "lowest_empty": -1.45}}, "dipole_e_Å": 0.35}, {"state": "the path's start", "is": "a minimum", "energy_eV": 0.38, "lengths_Å": {"H127–O126": 2.41, "O121–H127": 0.97, "Hf107–O126": 5.69, "Mg125–O126": 2.0}, "other_bonds_since_the_reactants": "Hf101–O126 and O113–Mg125 formed, and O96–Mg125 parted"}, {"state": "the saddle", "is": "a saddle", "energy_eV": 1.46, "lengths_Å": {"H127–O126": 1.15, "O121–H127": 1.31, "Hf107–O126": 5.42, "Mg125–O126": 1.97}, "angles_deg": {"O121–H127–O126": 145, "Hf107–O126–H127": 57, "Mg125–O126–H127": 72}, "imaginary_wavenumber_per_cm": 595, "stiff_vibrations_per_cm": [1858, 3864], "bonded_neighbours_Å": {"Hf107": "O83 2.00, O116 2.04, O96 2.05, O85 2.17, O109 2.19, O114 2.24", "O121": "Hf98 1.94, Mg125 1.99", "Mg125": "O116 1.93, O126 1.97, O121 1.99, O113 2.06, H127 1.95", "O126": "H128 0.96, H127 1.15, Mg125 1.97", "H127": "O126 1.15, Mg125 1.95"}, "bader_charges_e": {"Hf107": 2.65, "O121": -1.33, "Mg125": 1.68, "O126": -1.37, "H127": 0.63}, "gap_eV": {"r²SCAN+rVV10": 4.28, "HSE06-D3(BJ)": 5.35}, "dipole_e_Å": 0.11, "other_bonds_since_the_reactants": "O113–Mg125 formed, and O96–Mg125 and Hf108–O113 parted"}, {"state": "the path's end", "is": "a minimum", "energy_eV": 1.43, "lengths_Å": {"H127–O126": 1.02, "O121–H127": 1.64, "Hf107–O126": 5.47, "Mg125–O126": 2.02}, "stiff_vibrations_per_cm": [1551, 2813, 3836], "bonded_neighbours_Å": {"Hf107": "O83 2.00, O116 2.04, O96 2.05, O85 2.17, O109 2.19, O114 2.24", "O121": "Hf98 1.92, Mg125 1.94", "Mg125": "O116 1.92, O121 1.94, O126 2.02, O113 2.05, H127 2.05", "O126": "H128 0.96, H127 1.02, Mg125 2.02", "H127": "O126 1.02, Mg125 2.05"}, "bader_charges_e": {"Hf107": 2.65, "O121": -1.34, "Mg125": 1.68, "O126": -1.37, "H127": 0.68}, "gap_eV": {"r²SCAN+rVV10": 4.13, "HSE06-D3(BJ)": 5.15}, "dipole_e_Å": 0.32, "other_bonds_since_the_reactants": "O113–Mg125 formed, and O96–Mg125 and Hf108–O113 parted"}, {"state": "the surface after the step", "is": "a minimum", "bonded_neighbours_Å": {"Hf107": "O83 2.00, O116 2.04, O96 2.05, O85 2.16, O109 2.19, O114 2.23", "O121": "Mg125 1.85, Hf98 1.91", "Mg125": "O121 1.85, O116 1.90, O113 2.01"}, "bader_charges_e": {"Hf107": 2.65, "O121": -1.35, "Mg125": 1.67}, "gap_eV": {"r²SCAN+rVV10": 4.01, "HSE06-D3(BJ)": 4.85}, "band_edges_from_the_vacuum_eV": {"r²SCAN+rVV10": {"highest_filled": -5.83, "lowest_empty": -1.82}, "HSE06-D3(BJ)": {"highest_filled": -6.56, "lowest_empty": -1.71}}, "dipole_e_Å": 0.3, "other_bonds_since_the_reactants": "O113–Mg125 formed, and O96–Mg125 and Hf108–O113 parted"}, {"state": "the leaving gas", "is": "a molecule of H₂O", "lengths_Å": {"H127–O126": 0.96}, "stiff_vibrations_per_cm": [1636, 3782, 3887], "bonded_neighbours_Å": {"O126": "H128 0.96, H127 0.96", "H127": "O126 0.96"}, "bader_charges_e": {"O126": -1.24, "H127": 0.62}, "homo_lumo_gap_eV": {"r²SCAN+rVV10": 7.19, "HSE06-D3(BJ)": 7.96}}]}, "structures": {"about": "Positions in Å of the reacting groups and the atoms that hold them, with the vacuum along +z. The slab is periodic in its plane, so two bonded atoms may be printed a cell apart. The minima and saddles are r²SCAN+rVV10's.", "the path's start": "O83 0.36 9.92 13.55; O85 -2.38 10.88 13.94; O96 0.68 12.45 14.82; Hf98 2.66 13.02 14.74; Hf101 5.19 10.62 14.96; Hf107 -0.52 10.79 15.10; O109 -1.57 8.91 15.41; O113 3.73 8.90 15.66; O114 -1.66 12.70 15.59; O116 1.13 9.99 16.05; O121 2.58 12.44 16.80; Mg125 2.84 10.47 16.85; O126 4.80 10.74 17.11; H127 3.43 12.72 17.18; H128 5.34 10.08 17.57", "the saddle": "O83 0.35 9.88 13.56; O85 -2.42 10.86 13.93; O96 0.64 12.41 14.70; Hf98 2.63 12.97 14.87; Hf101 5.14 10.61 14.80; Hf107 -0.57 10.80 15.07; O109 -1.60 8.89 15.39; O113 3.73 9.33 15.82; O114 -1.68 12.68 15.59; O116 1.02 9.99 16.06; O121 2.51 12.51 16.75; Mg125 2.59 10.54 17.03; O126 3.56 11.38 18.53; H127 3.24 12.21 17.80; H128 4.50 11.42 18.74", "the path's end": "O83 0.35 9.87 13.56; O85 -2.42 10.86 13.93; O96 0.64 12.41 14.69; Hf98 2.63 12.97 14.90; Hf101 5.13 10.61 14.80; Hf107 -0.57 10.80 15.07; O109 -1.61 8.89 15.39; O113 3.73 9.35 15.84; O114 -1.68 12.68 15.59; O116 1.01 9.99 16.07; O121 2.53 12.49 16.75; Mg125 2.58 10.58 17.01; O126 3.53 11.26 18.66; H127 3.36 12.11 18.12; H128 4.46 11.21 18.88"}, "run_times": ["search for the lowest product with the learned potential PET-MAD and D3(BJ), 3 runs (128 to 147 atoms): 465 to 844 s each on 16 vCPUs (AMD EPYC).", "first guesses at the step's saddles with the learned potential PET-MAD and D3(BJ), 3 runs (128 to 147 atoms): 657 to 835 s each on 16 vCPUs (AMD EPYC).", "relaxations with a learned potential, and not DFT, 3 runs (125 to 136 atoms): 6 to 47 s each on one shared H100.", "checks of the proposed structures with the learned potential PET-MAD and D3(BJ), 4 runs (128 to 147 atoms): 33 to 183 s each on 8 vCPUs (AMD EPYC, Intel Xeon).", "r²SCAN+rVV10 relaxation in VASP, with the learned potential PET-MAD choosing the steps (126 atoms): 1,140 s on 16 vCPUs (Intel Xeon).", "r²SCAN+rVV10 single point in VASP, after a rough start in RPBE, 21 runs (125 to 136 atoms): 285 to 1,166 s each on 32 vCPUs (AMD EPYC, Intel Xeon).", "r²SCAN+rVV10 relaxation of a molecule in VASP, with the learned potential PET-MAD choosing the steps, 4 runs (3 to 21 atoms): 92 to 1,974 s each on 8 vCPUs (AMD EPYC, Intel Xeon).", "r²SCAN+rVV10 single point of a molecule in VASP, after a rough start in RPBE, 3 runs (3 to 21 atoms): 86 to 213 s each on 8 vCPUs (AMD EPYC, Intel Xeon).", "r²SCAN+rVV10 relaxation in VASP, with the learned potential PET-MAD choosing the steps, 17 runs (125 to 136 atoms): 557 to 4,252 s each on 32 vCPUs (AMD EPYC, Intel Xeon).", "relaxations with the learned potential PET-MAD and D3(BJ), 2 runs (128 to 136 atoms): 89 to 93 s each on 16 vCPUs (AMD EPYC, Intel Xeon).", "search for the step's paths with the learned potential PET-MAD and D3(BJ) (128 atoms): 6,032 s on 16 vCPUs (AMD EPYC).", "searches for saddles and their ends with a learned potential, and not DFT, 3 runs (128 atoms): 7 to 71 s each on one shared H100.", "turning groups about their bonds, with no energies: 2 s on 4 vCPUs (Intel Xeon).", "r²SCAN+rVV10 search for saddles and their ends in VASP, with the learned potential PET-MAD choosing the steps (128 atoms): 7,472 s on 32 vCPUs (AMD EPYC).", "rev-vdW-DF2 single point of a molecule in VASP, after a rough start in RPBE (3 atoms): 78 s on 8 vCPUs (AMD EPYC).", "RPBE single point of a molecule in VASP, after a rough start in RPBE (3 atoms): 58 s on 8 vCPUs (AMD EPYC).", "HSE06-D3(BJ) single point of a molecule in VASP, after a rough start in RPBE (3 atoms): 28 s on 8 vCPUs (AMD EPYC).", "rev-vdW-DF2 single point in VASP, after a rough start in RPBE, 4 runs (125 to 128 atoms): 389 to 642 s each on 16 vCPUs (AMD EPYC, Intel Xeon).", "RPBE single point in VASP, after a rough start in RPBE, 4 runs (125 to 128 atoms): 267 to 490 s each on 16 vCPUs (AMD EPYC, Intel Xeon).", "HSE06-D3(BJ) single point in VASP, after a rough start in RPBE, 4 runs (125 to 128 atoms): 1,818 to 5,039 s each on 32 vCPUs (AMD EPYC, Intel Xeon).", "r²SCAN+rVV10 force constants by finite differences in VASP, 4 runs (125 to 128 atoms): 4,660 to 9,149 s each on 32 vCPUs (AMD EPYC).", "r²SCAN+rVV10 force constants by finite differences in VASP (3 atoms): 384 s on 8 vCPUs (AMD EPYC)."]}